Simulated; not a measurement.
{"formula": "AlCrRhO6", "space_group": "P4_2nm", "property": "magnetic ground state among collinear orders", "method": {"name": "r²SCAN", "program": "dft", "known_error": "On oxides and halides that come out as metals without a U in our tests, it told rightly whether a magnet has a net moment or is an antiferromagnet in 25 of 44, and gave moments to 32 of 38 that have no magnetic order. Its competing phases and elements may have used one too. Put on one zero, their energies agreed within 0.13 meV per atom in nine of ten, but about one magnetic run in fifty ended in another state."}, "notes": ["The moments are spins alone, and a site's is that within a sphere whose radius is about 0.4 of its atom's shortest bond. That holds only a third to three quarters of a 4d or 5d ion's spin.", "A label such as O1 counts that element's sites, in the structure's order.", "The polarisation is averaged over about 0.1 eV.", "Without a U, r²SCAN can turn an insulating oxide or halide with moments into a metal.", "r²SCAN can give a metal moments that are too large, or that the real one lacks, and can choose the wrong order."], "caution": "Some of these results are doubtful; see the notes after them.", "structure": {"cell": {"a": 4.432, "c": 8.77}, "sites": [["Al", "2a", 0, 0, 0], ["Cr", "2a", 0, 0, 0.3314], ["Rh", "2a", 0, 0, 0.6676], ["O", "4c", 0.19, 0.19, 0.1665], ["O", "4c", 0.1994, 0.1994, 0.8393], ["O", "4c", 0.1976, 0.1976, 0.4933]], "relaxed_in": "r²SCAN", "starting_structure": "a calculated one from the Alexandria database"}, "values": {"magnetic_order": "ferrimagnetic", "kind_of_order_is_decided_in_this_method": true, "net_moment_μB_per_formula_unit": 0.0, "site_moments_μB": {"Cr": 1.51, "Rh": -0.61, "O1": -0.14, "O2": -0.17, "O3": -0.18}, "spin_polarisation_at_fermi_level_percent": 100, "whole_band_gap_of_the_insulating_spin_eV": 1.79, "list_of_orders": [{"order": "the ground state's order (spins opposed in all of the Cr–Rh pairs at 2.95 Å, all at 3.45 Å and none of the Cr–Cr pairs at 4.43 Å)", "energy_meV_per_magnetic_atom": 0}, {"order": "spins opposed in all of the Cr–Rh pairs at 2.95 Å, half at 3.45 Å and all of the Cr–Cr pairs at 4.43 Å (0.4 μB on Rh)", "energy_meV_per_magnetic_atom": 23}, {"order": "spins opposed in half of the Cr–Rh pairs at 2.95 Å, half at 3.45 Å and none of the Cr–Cr pairs at 4.43 Å (0.5 μB on Rh)", "energy_meV_per_magnetic_atom": 26}]}, "ground_state": {"method": "r²SCAN", "program": "dft", "energy_above_hull_meV_per_atom": 71}, "notes_on_the_results": {"notes": ["By their coarse meshes of k-points, the list's energies can be several meV off.", "Spins are opposed in all of the Cr–Rh pairs at 2.95 Å and in all at 3.45 Å.", "This is the lowest state found from 20 collinear starts. The list's distances and energies, per Cr or Rh atom, are from rougher runs with fewer k-points, on the structure relaxed from parallel spins. Some spins of a parallel start turned over by themselves, so there is no relaxed parallel state to compare with. The list leaves out further states, from +26 up.", "It is a half-metal, with its gap in the spin of the negative moments.", "The ground state leaves out spin–orbit coupling, which is strong on Rh, and can change or remove the moments, and with them the order and any gap."]}}